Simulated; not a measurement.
{"formula": "Tl2O3", "space_group": "Ia-3", "property": "relaxed structure and ground state", "method": {"name": "optB88-vdW", "program": "VASP 6.6.1", "in_general": "The crystal is relaxed with density functional theory in VASP, a plane-wave PAW code, using optB88-vdW, a nonlocal van der Waals functional, with spin. DFT starts from a learned potential's guess (PET-MAD or PET-OMat) where that lies near the starting structure, and from the starting structure too where the guess goes far. A few collinear magnetic orders are tried wherever a moment survives, and the relaxation keeps the starting symmetry unless such an order lowers it. All this is at 0 K, for perfectly ordered crystals, without zero-point energy, spin–orbit coupling or a Hubbard U. VASP gives the energies, forces and stresses, and our own optimiser moves the atoms and the cell, with the stress corrected for the finite cutoff."}, "structure": {"cell": {"a": 10.73}, "sites": [["Tl", "8a", 0, 0, 0], ["Tl", "24d", 0.2824, 0, 0.25], ["O", "48e", 0.096, 0.1387, 0.6327]], "relaxed_in": "optB88-vdW", "starting_structure": "a measured one from the Crystallography Open Database", "before_relaxation": {"space_group": "Ia-3", "cell": {"a": 10.536}, "sites": [["Tl", "8a", 0, 0, 0], ["Tl", "24d", 0.2843, 0, 0.25], ["O", "48e", 0.1069, 0.1482, 0.6397]]}}, "values": {"volume_Å3_per_atom": 15.44, "density_g_per_cm3": 9.82, "formation_energy_eV_per_atom": -0.799, "band_gap_eV": 0.0, "magnetic_order": "none"}, "measured": ["Measured at an unlisted temperature: a = 10.536 Å (Berastegui et al., Solid State Sciences 6, 433, 2004; COD 1535188). The relaxed volume is 5.6% larger. In the measured cell, the relaxed fractional coordinates put every atom within 0.17 Å of its measured place. One Tl atom's 6 nearest O in the measured crystal lie at a mean of 2.42 Å, and in the relaxed one the same atoms lie at a mean of 2.30 Å. Either the calculation or the measurement may be at fault, since published coordinates are often much less sure than the cell."], "notes_on_the_results": {"notes": ["Relaxed Tl₂O₃: space group Ia-3, 40 atoms in the primitive cell, 15.44 Å³ per atom, 9.82 g/cm³", "Neighbours: Tl1 has 6 O at 2.30 Å [TlO₆ octahedron, angles 80 to 100°]. Tl2 has 6 O (2 at 2.25, 2 at 2.34 and 2 at 2.35 Å). O has 4 Tl at 2.25 to 2.35 Å. The shortest Tl–Tl distance is 3.56 Å.", "DFT ends in this structure both from the starting structure and from a learned potential's guess.", "Formation energy: −0.799 eV per atom, from hcp Tl (space group P6_3/mmc) and O₂ molecules.", "Magnetism: no moments survive from a start with parallel spins.", "Band gap (optB88-vdW): none, or under 0.05 eV, as the valence and conduction bands touch or nearly do. The density of states at the Fermi level, averaged over about 0.1 eV, is 0.09 per eV per atom."]}, "run_times": {"this_calculation": ["The learned potential PET-MAD, first guess at the structure, which DFT may not use (40 atoms): 13 s on 4 vCPUs (Intel Xeon).", "VASP, optB88-vdW single point, 3 runs (40 atoms): from 2.3 min (2×2×2 k-mesh, spin-polarised, light settings) to 6.0 min (5×5×5 k-mesh) on 32 vCPUs, summing to 11 min.", "The learned potential PET-OMat, finite-difference Hessian to precondition DFT's relaxation, 2 runs (40 atoms): 9 to 10 s each on 4 vCPUs (AMD EPYC).", "VASP, optB88-vdW relaxation, 2 runs (40 atoms): 10 min (3×3×3 k-mesh, 5 steps) and 12 min (32 k-points, 3 steps) on 32 vCPUs.", "VASP, optB88-vdW single point with band energies (40 atoms, 5×5×5 k-mesh, bands at 21 k-points): 12 min on 32 vCPUs (Intel Xeon).", "Together these used 24 vCPU-hours."]}}